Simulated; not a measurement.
{"formula": "Pb3Nb4O13", "space_group": "R3m", "property": "Bader charges", "method": {"name": "r²SCAN, with Bader's analysis of the density", "program": "our DFT code", "known_error": "In our tests on over 100 crystals, our DFT code's and VASP's mean charges of an element differed by 0.01 e in the median, and by about 0.3 e at most, in perchlorates, where our DFT code's match a calculation with all the electrons."}, "notes": ["Sites are numbered by element in the order of the structure's list, and are given only where an element's atoms differ by 0.05 e or more.", "A Bader charge is not an oxidation state: in a salt it's usually smaller, and in an alloy it also counts how the atoms share the space.", "Our own script averages the atoms' charges, and gives any maximum of the density on a bond between two like atoms of a non-metal or metalloid to those atoms.", "The values leave out spin–orbit coupling.", "The remaining notes are on the crystal's structure and ground state.", "In a wide-gap oxide of Ti, V, Nb, Ta, Mo or W, the gap in r²SCAN is typically 0 to 15% below the measured edge of absorption, by our tests."], "caution": "The crystal's structure or ground state is in some doubt; see the notes after the results.", "structure": {"cell": {"a": 7.486, "c": 18.506}, "sites": [["Pb", "9b", 0.1632, 0.8368, 0], ["Nb", "3a", 0, 0, 0.6749], ["Nb", "9b", 0.1675, 0.8325, 0.5086], ["O", "3a", 0, 0, 0.0288], ["O", "9b", 0.1226, 0.8774, 0.8725], ["O", "9b", 0.1281, 0.8719, 0.6227], ["O", "9b", 0.2095, 0.7905, 0.411], ["O", "9b", 0.2123, 0.7877, 0.1643]], "relaxed_in": "r²SCAN", "starting_structure": "a calculated one from the Materials Project"}, "values": {"mean_charges_e": {"Pb": 1.41, "Nb": 2.89, "O": -1.22}, "charges_of_unlike_sites_e": {"O1": -1.19, "O2": -1.23, "O3": -1.25, "O4": -1.22, "O5": -1.18}, "mean_basin_volumes_Å3": {"Pb": 23.5, "Nb": 9.1, "O": 14.4}}, "ground_state": {"method": "r²SCAN", "program": "our DFT code", "energy_above_hull_meV_per_atom": 9, "magnetic_order": "none"}, "notes_on_the_results": {"notes": ["The remaining notes are on the crystal's structure and ground state.", "The crystal lies 9 meV per atom above another structure of this formula, one from the Materials Project in space group Pmma."]}, "run_times": {"this_property": ["Our DFT code, r²SCAN single point with Bader charges (20 atoms, 5×5×5 k-mesh): 47 s on 4 vCPUs (Intel Xeon)."]}}